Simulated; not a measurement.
{"formula": "Ta5Mn4Rh", "space_group": "P4/mmm", "property": "magnetic ordering temperature, exchange couplings and magnons", "method": {"name": "r²SCAN linear response, with a classical Monte Carlo", "program": "The DFT code and UppASD 6.0.2"}, "notes": ["The spins are turned slightly, with all the electrons free to relax, and the energy is mapped on E = −Σ J e·e over pairs of unit vectors, so a positive J favours parallel spins.", "The model leaves out anisotropy, which can hold a collinear order against a small gain.", "The Curie–Weiss temperature is much rougher than an ordering temperature, and can have the wrong sign where couplings compete.", "A coupling's neighbours are the number of such pairs that an atom of its first site has, on average.", "The values leave out spin–orbit coupling.", "The remaining notes are on the crystal's structure and ground state.", "The magnetic orders were compared without spin–orbit coupling, which is strong on Rh, and can change which is lowest."], "caution": "Some of these results are doubtful; see the notes after them.", "values": {"curie_temperature_K": null, "mean_field_temperature_K": 84, "curie_weiss_temperature_K": 83, "model_keeps_the_order": false, "magnon_bandwidth_meV": null, "mean_spins_with_what_they_induce_μB": {"Rh": 0.77}, "chief_couplings": [{"pair": "Rh–Rh", "distance_Å": 3.04, "neighbours": 4, "J_meV": -0.31}, {"pair": "Rh–Rh", "distance_Å": 4.3, "neighbours": 4, "J_meV": 5.24}, {"pair": "Rh–Rh", "distance_Å": 6.08, "neighbours": 4, "J_meV": 1.23}, {"pair": "Rh–Rh", "distance_Å": 6.8, "neighbours": 8, "J_meV": -0.3}, {"pair": "Rh–Rh", "distance_Å": 8.6, "neighbours": 4, "J_meV": -0.8}, {"pair": "Rh–Rh", "distance_Å": 9.12, "neighbours": 4, "J_meV": 1.3}, {"pair": "Rh–Rh", "distance_Å": 12.9, "neighbours": 4, "J_meV": -0.42}, {"pair": "Rh–Rh", "distance_Å": 16.79, "neighbours": 8, "J_meV": -0.02}]}, "structure": {"cell": {"a": 3.042, "c": 15.653}, "sites": [["Ta", "1a", 0, 0, 0], ["Ta", "2g", 0, 0, 0.1942], ["Ta", "2g", 0, 0, 0.388], ["Mn", "2h", 0.5, 0.5, 0.0973], ["Mn", "2h", 0.5, 0.5, 0.293], ["Rh", "1d", 0.5, 0.5, 0.5]], "relaxed_in": "r²SCAN", "starting_structure": "a calculated one from the Alexandria database"}, "ground_state": {"method": "r²SCAN", "program": "dft", "energy_above_hull_meV_per_atom": 56, "magnetic_order": "ferromagnetic", "kind_of_order_is_decided_in_this_method": false}, "notes_on_the_results": {"notes": ["In this calculation it is a metal.", "All of one atom's couplings add up to: Rh +21.6 meV. The model fades them out between 12 and 24 Å, and each sum is of the faded ones, though the chief couplings are given whole.", "Cooled in UppASD, the model ends in another collinear order, 0.08 meV per spin below this order. That gain is 0.7% of the cooled state's energy. In that state the Rh–Rh pairs at 15.65 Å that are parallel in this order have a mean cosine of −1.00, and the Rh–Rh pairs at 16.79 Å that are parallel in this order have a mean cosine of −1.00.", "In a classical Monte Carlo (UppASD) the cooled state orders at 38 K, against 84 K in mean field. Since that state isn't the collinear order that was calculated, only the mean-field figure, which is nearly the same for both, is given as a value. In one direction its order has next to no stiffness, since its layers or chains are hardly coupled or since couplings cancel, and a lone layer or chain of such spins never quite orders. So the Monte Carlo's figure is only an estimate: the temperature at which the order spreads across the finite sample that was simulated, or across one of its layers. Whether and where the real crystal orders would depend on its anisotropy and on quantum fluctuations, which are left out.", "The response is on a k-mesh of 648 points, with a smearing of 0.1 eV.", "A metal's distant couplings converge slowly. In our test on 142 metals of up to 16 atoms, by the force theorem, a k-mesh 1.5 times as fine, with the couplings faded out by 36 Å, changed the mean-field temperature by a median 1%. It changed those stiffnesses and magnon speeds that we would give as values by a median 3%, and one in ten by over 14%, and it reversed the order's stability against small turns in 9 of the metals.", "The remaining notes are on the crystal's structure and ground state.", "The magnetic order is undecided, since the lowest states are too close to rank with confidence. DFT often gives a metal weak moments that the real one lacks, so this one's may not be real."]}, "run_times": {"this_property": ["r²SCAN single point (10 atoms, 98 k-points, spin-polarised, light settings): 10 s on 4 vCPUs (AMD EPYC).", "r²SCAN single point with exchange couplings (10 atoms, 648 k-points, spin-polarised): 18 min on 8 vCPUs (Intel Xeon).", "UppASD, classical Heisenberg Monte Carlo temperature scan with the model's ground state (1 spin and 205 couplings per cell, supercells of some thousands of spins): 7.1 min on 2 vCPUs (AMD EPYC).", "Together these used 2.6 vCPU-hours."]}}